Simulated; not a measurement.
{"formula": "Y3GeS2", "space_group": "P-3m1", "property": "relaxed structure and formation energy", "method": {"name": "r²SCAN", "program": "dft", "known_error": "On compounds other than oxides and halides in our tests, it missed measured formation enthalpies by 0.06 eV per atom and volumes by 1.6% on average. Its competing phases and elements may have used any of our builds. Put on one zero, their energies agreed within 0.13 meV per atom in nine of ten, but about one magnetic run in fifty ended in another state."}, "notes": ["A learned potential took the relaxation's first steps, and DFT finished it. No distortion of lower symmetry was looked for, except any that an order of spins or orbitals brings, so the crystal may be unstable against one.", "The hull is built from a list of measured and predicted phases of these elements, in the same method. Most of those were relaxed by a learned potential and then loosely by DFT, which in a few left the potential's cell as it was.", "In our tests the cohesive energies of 22 transition metals missed by 0.4 eV per atom on average, and a compound carries its elements' errors in proportion.", "The states at the Fermi level are averaged over about 0.1 eV.", "A label such as Y1 counts that element's sites, in the structure's order.", "The formation energy is relative to hcp Y (ferromagnetic in r²SCAN, unlike the real metal; the moments lower that metal by about 40 meV per Y atom), diamond Ge and orthorhombic S₈.", "The relaxed crystal is itself among the listed phases, one from the Materials Project."], "values": {"formation_energy_eV_per_atom": -1.881, "energy_above_hull_meV_per_atom": 64, "cohesive_energy_eV_per_atom": 5.57, "band_gap_eV": 0.0, "states_at_fermi_level_per_eV_per_atom": 0.29, "unenhanced_sommerfeld_coefficient_mJ_per_K2_per_mol_of_atoms": 0.68, "density_g_per_cm3": 4.89, "volume_Å3_per_atom": 22.85, "magnetic_order": "none", "dimensions_of_bonding": 3, "is_polar": false, "nearest_neighbours_Å": {"Y–S": 2.79, "Y–Ge": 2.82}, "neighbours": {"Y1": "6 S at 2.79 Å [YS₆ octahedron]", "Y2": "3 Ge at 2.82 Å and 3 S at 2.90 Å", "Ge": "6 Y at 2.82 Å [octahedron]", "S": "6 Y (3 at 2.79 and 3 at 2.90 Å) [SY₆ octahedron]"}, "shortest_distances_of_other_pairs_Å": {"Y–Y": 3.96}, "lowest_mixture_of_other_formulas": [{"formula": "Y4GeS3", "space_group": "I4/mmm", "share_of_atoms": 0.667, "formation_energy_eV_per_atom": -2.038, "structure_is_by_analogy": true}, {"formula": "Y2GeS", "space_group": "I4_1/amd", "share_of_atoms": 0.333, "formation_energy_eV_per_atom": -1.729, "structure_is_from": "Alexandria"}], "energy_above_that_mixture_meV_per_atom": 54}, "structure": {"cell": {"a": 4.023, "c": 9.779}, "sites": [["Y", "1a", 0, 0, 0], ["Y", "2d", "1/3", "2/3", 0.3361], ["Ge", "1b", 0, 0, 0.5], ["S", "2d", "1/3", "2/3", 0.8412]], "relaxed_in": "r²SCAN", "before_relaxation": {"source": "a calculated one from the Materials Project", "space_group": "P-3m1", "cell": {"a": 4.027, "c": 9.756}, "sites": [["Y", "1a", 0, 0, 0], ["Y", "2d", "1/3", "2/3", 0.3356], ["Ge", "1b", 0, 0, 0.5], ["S", "2d", "1/3", "2/3", 0.8415]]}}, "notes_on_the_results": {"notes": ["Through its 6 S, Y1 shares edges with 12 Y, and corners with 6 Y (Y–S–Y 177°). Through its 3 S, Y2 shares edges with 3 Y, and corners with 9 Y (Y–S–Y 88 to 177°). That count leaves out Ge.", "The crystal lies 64 meV per atom above another structure of this formula, one built by analogy with a form of Ce₃GeS₂, in space group Immm. That structure has a formation energy of −1.944 eV per atom and 22.7 Å³ per atom, and is listed with 6 atoms in its primitive cell. On its own mesh of k-points, that structure's gap is zero in r²SCAN.", "No lower state came from starting with parallel or opposed spins."]}, "run_times": {"relaxation_and_ground_state": ["The learned potential PET-MAD, first guess at the structure, which DFT may not use (6 atoms): 9 s on 4 vCPUs (Intel Xeon).", "r²SCAN single point, 10 runs: from 4 s (6 atoms, 288 k-points, light settings) to 32 s (12 atoms, 144 k-points, spin-polarised, light settings) on 4 vCPUs, summing to 2.3 min.", "r²SCAN relaxation (6 atoms, 243 k-points, 5 steps): 10 s on 4 vCPUs (Intel Xeon 6975P-C).", "r²SCAN single point with band energies (6 atoms, 400 k-points, bands at 206 k-points): 10 s on 4 vCPUs (Intel Xeon 6975P-C).", "Together these used 11 vCPU-minutes."]}}